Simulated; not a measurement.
{"formula": "NbVO4", "space_group": "P2_1/c", "property": "band gap", "method": {"name": "HSE06, without phonons or spin–orbit coupling", "program": "dft", "known_error": "In our tests on seven magnetic oxides of Ti or V, HSE06's gap was 0.9 to 2.2 eV wider than the measured one."}, "notes": ["Whether the gap is direct is judged in the zone of the magnetic cell, which is twice as large as the crystal's primitive cell and folds its bands.", "HSE06 can hold up moments and open a false gap in a compound that is really a metal, as many with one d electron or a mixed valence are.", "The remaining notes are on the crystal's structure and ground state.", "r²SCAN+U can choose the wrong magnetic order, or give one to a crystal that really has none."], "caution": "The crystal's structure or ground state is in some doubt; see the notes after the results.", "values": {"band_gap_eV": 1.97, "gap_type": "indirect", "least_direct_gap_eV": 2.11, "sizes_of_the_largest_moments_within_atomic_spheres_μB": {"V": 1.55}}, "structure": {"cell": {"a": 5.602, "b": 4.691, "c": 5.581, "beta": 114.42}, "sites": [["Nb", "2a", 0, 0, 0], ["V", "2d", 0.5, 0, 0.5], ["O", "4e", 0.1454, 0.203, 0.3412], ["O", "4e", 0.342, 0.6974, 0.6444]], "relaxed_in": "r²SCAN+U (U = 1 eV on V)", "starting_structure": "a calculated one from the Alexandria database"}, "ground_state": {"method": "r²SCAN+U", "program": "dft", "energy_above_hull_meV_per_atom": 15, "band_gap_eV": 0.89, "magnetic_order": "antiferromagnetic"}, "notes_on_the_results": {"notes": ["The remaining notes are on the crystal's structure and ground state.", "The crystal lies 15 meV per atom above another structure of this formula, one from OQMD in space group C2/m."]}, "run_times": {"this_property": ["HSE06 single point with band energies (24 atoms, 24 k-points, bands at 7 k-points, spin-polarised): 55 s on 16 vCPUs (AMD EPYC)."]}}